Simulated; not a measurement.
{"formula": "NaCd2ScCl8", "space_group": "P2/m", "property": "Bader charges", "method": {"name": "r²SCAN+rVV10, with Bader's analysis of the density", "program": "our DFT code", "known_error": "In our tests on over 100 crystals, our DFT code's and VASP's mean charges of an element differed by 0.01 e in the median, and by about 0.3 e at most, in perchlorates, where our DFT code's match a calculation with all the electrons."}, "notes": ["A Bader charge is not an oxidation state: in a salt it's usually smaller, and in an alloy it also counts how the atoms share the space.", "Our own script averages the atoms' charges, and gives any maximum of the density on a bond between two like atoms of a non-metal or metalloid to those atoms.", "The remaining notes are on the crystal's structure and ground state.", "The gap of a halide in r²SCAN+rVV10 is typically 25 to 35% too narrow, by our tests."], "values": {"mean_charges_e": {"Na": 0.88, "Cd": 1.25, "Sc": 2.03, "Cl": -0.68}, "mean_basin_volumes_Å3": {"Na": 8.7, "Cd": 16.0, "Sc": 9.7, "Cl": 29.8}}, "structure": {"cell": {"a": 5.911, "b": 7.814, "c": 6.267, "beta": 90.03}, "sites": [["Na", "1a", 0, 0, 0], ["Cd", "2l", 0.5, 0.245, 0.5], ["Sc", "1b", 0, 0.5, 0], ["Cl", "2m", 0.2629, 0, 0.3453], ["Cl", "2n", 0.2535, 0.5, 0.3319], ["Cl", "4o", 0.2366, 0.2727, 0.8419]], "relaxed_in": "r²SCAN+rVV10", "starting_structure": "a calculated one from the Alexandria database"}, "ground_state": {"method": "r²SCAN+rVV10", "program": "our DFT code", "energy_above_hull_meV_per_atom": 26, "magnetic_order": "none"}, "run_times": {"this_property": ["Our DFT code, r²SCAN+rVV10 single point with Bader charges (12 atoms, 144 k-points): 13 s on 16 vCPUs (Intel Xeon)."]}}